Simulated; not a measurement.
{"formula": "Eu2CmTaO6", "space_group": "P2_1/c", "property": "Bader charges", "method": {"name": "r²SCAN, with Bader's analysis of the density", "program": "our DFT code", "known_error": "In our tests on over 100 crystals, our DFT code's and VASP's mean charges of an element differed by 0.01 e in the median, and by about 0.3 e at most, in perchlorates, where our DFT code's match a calculation with all the electrons."}, "notes": ["A Bader charge is not an oxidation state: in a salt it's usually smaller, and in an alloy it also counts how the atoms share the space.", "Our own script averages the atoms' charges, and gives any maximum of the density on a bond between two like atoms of a non-metal or metalloid to those atoms.", "The values leave out spin–orbit coupling.", "The remaining notes are on the crystal's structure and ground state.", "Nearly all the compounds of Cm from which the hull is built are copies of like elements' compounds, so a missing competing phase is likelier than usual.", "r²SCAN can make the volume of a compound of divalent Eu 5% too small.", "r²SCAN puts europium's filled 4f states too high, so the real gap may be much wider than r²SCAN's.", "The ground state's two gaps alone don't show whether spin–orbit coupling has inverted the bands.", "With spin–orbit coupling a gap in r²SCAN is usually too narrow, unless the bands are inverted, so it needn't be nearer the real one than the gap without.", "r²SCAN can choose the wrong magnetic order, or give one to a crystal that really has none."], "caution": "The crystal's structure or ground state is in some doubt; see the notes after the results.", "structure": {"cell": {"a": 5.805, "b": 5.985, "c": 10.103, "beta": 124.74}, "sites": [["Eu", "4e", 0.2644, 0.051, 0.7493], ["Cm", "2a", 0, 0, 0], ["Ta", "2d", 0.5, 0, 0.5], ["O", "4e", 0.1675, 0.0372, 0.2714], ["O", "4e", 0.2751, 0.6862, 0.0518], ["O", "4e", 0.3792, 0.2244, 0.0594]], "relaxed_in": "r²SCAN", "starting_structure": "a guess, made by putting other elements into another crystal's structure, with its cell estimated from like compounds, by learned potentials and a fit to DFT's volumes"}, "values": {"mean_charges_e": {"Eu": 1.62, "Cm": 2.04, "Ta": 2.96, "O": -1.37}, "mean_basin_volumes_Å3": {"Eu": 17.8, "Cm": 16.9, "Ta": 9.1, "O": 13.8}}, "ground_state": {"method": "r²SCAN", "program": "our DFT code", "energy_above_hull_meV_per_atom": 12, "magnetic_order": "ferrimagnetic", "kind_of_order_is_decided_in_this_method": false}, "notes_on_the_results": {"notes": ["The remaining notes are on the crystal's structure and ground state.", "One structure of this formula that might lie lower, Eu₂CmTaO₆ (structure by analogy, space group Pc, with 20 atoms in its primitive cell), went uncalculated, so the energy above the hull may be too low.", "Going by its formulas, the lowest mixture of competing phases holds more trivalent Eu than the crystal does. r²SCAN binds that ion too weakly, and so puts the crystal too low against that mixture.", "The magnetic order is undecided, since the lowest states are too close to rank with confidence.", "The gap depends on the order: in r²SCAN and on the same k-points, another state, with opposed spins and no net moment, has a gap that is 0.21 eV wider."]}, "run_times": {"this_property": ["Our DFT code, r²SCAN single point with Bader charges (20 atoms, 160 k-points, spin-polarised): 49 s on 16 vCPUs (AMD EPYC)."]}}